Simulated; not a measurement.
{"material": "amorphous SiO₂/largely crystalline HfO₂ with an oxide layer of 75% Be and 25% Y", "family": "dipole layers between amorphous silica and largely crystalline hafnia", "design": {"dopant": "Be", "codopant": "Y", "share": 25}, "added_cations_1e14_per_cm2": {"Be": 5.44, "Y": 1.81}, "method": "Learned potentials made this structure. NEP89 quenched the two films, and PET-MAD relaxed them, and then, with every mass set to 25 u, melted the middle of the stack at 5000 K, held it at 3200 K for 4.5 ps, cooled it to 1400 K in 9 ps and then to 100 K, and relaxed it. r²SCAN at 500 eV (PAW, Γ point, dipole correction) then relaxed it for up to 12 steps, towards 0.12 eV/Å. Atoms tagged 0 stayed where the potentials put them, and those tagged 2 moved as one body. The undoped stacks' and crystalline oxides' values were calculated beforehand in the DFT code, with the same PAW files. A threshold shift is the vacuum step of a blank, which is the same stack with a layer of HfO₂, less this stack's.", "check_against_measurements": "This method missed its check: for six elements, differences between mean shifts were 0.32 V off, where 0.25 was allowed and predicting no change gives 0.44. That supports a large change's direction, and not its size. The other quantities are unchecked. No measured shift was compared for Be. Measured with Y alone, in other stacks: −0.14 V for 0.1 nm of its oxide, and −0.22 V for 0.7 nm (Zheng et al., IEEE Transactions on Electron Devices, 2022).", "limits": "There is no silicon channel, gate metal or fixed charge, and the layer was put at the interface by hand. The potentials have no explicit long-range electrostatics. PET-MAD's energies favour large dipoles more than r²SCAN's do, so it probably exaggerates differences between layers. The slab's free faces can set its gap. The melt's height is fixed by an assumed volume for each oxide, which the added thickness mostly repeats.", "note": "This is one small glass. Its step scatters from glass to glass by 0.6 to 1.2 V, depending on the layer, so only the mean of many is a prediction. A state's shares are as the DFT code divides it among the atoms, and another division would give other shares.", "zero_of_the_shifts": "The blank only adds HfO₂ to HfO₂, which should shift nothing, yet its vacuum step lies 0.26 ± 0.05 V from that of the stack with no layer, for an unknown cause. So the zero of these shifts is unsure by about that much, and those from the blank were mostly more negative than the measured ones. This layer's mean shift is negative from the blank and positive from the stack with no layer, so the calculation doesn't show which way it moves a threshold.", "threshold_shift_of_all_cells_V": {"mean": -0.084, "standard_error": 0.073, "cells": 128, "mean_from_the_stack_with_no_layer": 0.18}, "r2SCAN": {"vacuum_step_hafnia_less_silica_eV": -2.183, "slab_gap_eV": 3.999, "highest_filled_state_shares": {"O": 0.94, "Si": 0.03, "Hf": 0.01, "Be": 0.0, "Y": 0.03}, "lowest_empty_state_shares": {"O": 0.39, "Si": 0.0, "Hf": 0.61, "Be": 0.0, "Y": 0.0}, "threshold_shift_V": 0.557, "largest_force_left_eV_per_angstrom": 0.087, "dopants": {"Be": {"effective_coordination_number": 3.1, "oxygen_bond_angstrom": 1.565, "share_of_its_oxygens_on_Si": 0.27, "share_of_its_oxygens_on_Hf": 0.73}, "Y": {"effective_coordination_number": 5.2, "oxygen_bond_angstrom": 2.302, "share_of_its_oxygens_on_Si": 0.64, "share_of_its_oxygens_on_Hf": 0.36}}, "Si_O_Si_bridges": 42, "oxygens_on_one_Si": 12, "O_O_bonds": 0}, "structure_from_the_learned_potentials": {"cell_angstrom": [10.5, 10.5, 28.0], "elements": "O Si O O O O O O O O O O O Si Si Si O O Si Si O O O O Si Si O Si Si O Si O Si O O O O Si O Si Si O O O Si O O O O O Si O O O O O O O Si O Si O Si O O Si Si Si Si O O O O Hf O O O Hf O O O Hf O O Hf O O Hf Hf O O Hf O O O O Hf O O O O Hf Hf O Hf O Hf Hf O Hf O O O Hf O O Hf O O Hf O O O Hf Hf O Hf O O O O Hf Hf O O Hf O O O O O Hf O O Be O Y O Be O O Be O Be O Be Y O O O Be", "tags": "10011000111011110011001000001110011011000111110101101001111000011100110012112122211122112221111112212122222121121222112122112111221221122111222111111111111111111", "positions_angstrom": [[8.557, 9.286, 12.698], [8.002, 7.991, 6.048], [7.133, 3.147, 7.418], [7.798, 6.657, 9.506], [2.48, 8.136, 9.331], [8.863, 3.274, 5.511], [6.727, 7.056, 5.661], [1.797, 2.548, 8.497], [9.511, 7.093, 11.927], [4.044, 4.025, 12.233], [5.373, 6.203, 12.961], [3.029, 1.208, 6.584], [0.478, 9.428, 11.779], [8.107, 0.261, 13.186], [10.372, 3.052, 11.316], [1.901, 6.986, 13.865], [7.755, 9.486, 5.386], [6.931, 1.698, 5.162], [4.745, 5.43, 11.707], [2.046, 9.46, 12.173], [6.109, 5.636, 7.794], [7.339, 0.576, 7.522], [1.031, 4.153, 11.265], [2.779, 5.827, 8.399], [5.842, 5.8, 6.207], [6.678, 1.872, 8.289], [9.803, 2.257, 7.966], [6.895, 0.259, 5.963], [2.771, 9.717, 9.241], [0.534, 3.308, 15.299], [9.542, 6.193, 13.246], [10.271, 7.116, 8.179], [10.006, 3.238, 6.648], [2.242, 10.259, 13.611], [8.235, 1.181, 11.89], [5.298, 10.439, 5.966], [5.858, 5.185, 10.499], [7.532, 2.513, 11.254], [10.113, 4.796, 7.094], [2.876, 5.554, 6.8], [8.895, 7.682, 8.837], [6.928, 2.049, 9.838], [8.824, 3.47, 10.962], [2.909, 10.055, 10.899], [9.568, 8.678, 11.573], [2.428, 2.115, 17.186], [8.03, 8.326, 7.632], [3.463, 6.147, 10.952], [1.516, 6.285, 6.214], [6.451, 2.961, 12.338], [2.455, 9.432, 15.035], [4.183, 9.732, 8.131], [4.472, 2.418, 14.224], [0.881, 2.665, 5.999], [4.234, 6.1, 6.076], [9.217, 8.773, 10.0], [2.389, 7.727, 17.487], [2.372, 7.908, 12.612], [3.439, 6.838, 9.491], [3.01, 3.944, 6.606], [10.464, 6.344, 6.755], [6.355, 4.455, 5.391], [4.367, 0.51, 7.169], [8.904, 4.744, 13.266], [0.177, 1.71, 10.413], [6.247, 6.21, 9.291], [2.219, 2.569, 6.918], [7.271, 3.165, 5.806], [0.593, 1.554, 8.885], [5.009, 7.297, 9.285], [9.401, 7.14, 5.749], [5.075, 1.674, 8.072], [6.636, 0.228, 13.826], [9.206, 10.092, 22.41], [0.365, 9.862, 18.554], [7.434, 10.079, 18.716], [5.706, 8.628, 21.017], [9.007, 5.987, 18.757], [2.206, 0.851, 20.83], [2.207, 3.376, 21.019], [7.457, 0.885, 22.786], [5.629, 6.24, 18.553], [7.592, 2.088, 19.057], [0.049, 2.61, 12.89], [7.456, 7.509, 21.307], [3.955, 6.136, 22.778], [5.788, 10.464, 16.636], [5.832, 1.406, 15.175], [2.207, 10.093, 22.412], [3.958, 8.944, 22.838], [9.204, 0.845, 20.827], [5.714, 0.689, 18.58], [5.226, 7.889, 17.335], [0.543, 1.917, 19.089], [1.347, 8.101, 14.97], [9.6, 6.856, 17.013], [7.751, 3.28, 17.313], [3.957, 0.886, 22.782], [2.207, 8.626, 21.02], [1.953, 4.611, 17.566], [5.707, 6.102, 20.825], [2.315, 6.173, 18.776], [3.956, 2.261, 21.311], [9.206, 3.371, 21.022], [5.707, 4.845, 22.407], [7.453, 3.695, 22.837], [3.955, 7.512, 21.309], [0.605, 3.118, 17.288], [7.455, 8.943, 22.834], [2.257, 0.659, 18.58], [3.96, 1.999, 19.165], [0.458, 3.692, 22.837], [9.624, 4.098, 18.282], [5.707, 10.094, 22.41], [9.208, 8.622, 21.019], [0.454, 6.134, 22.787], [9.12, 0.527, 18.79], [9.368, 1.539, 16.944], [9.21, 6.095, 20.826], [0.508, 8.454, 17.126], [2.201, 6.1, 20.828], [3.957, 3.695, 22.837], [3.902, 8.77, 15.082], [9.248, 3.14, 14.401], [0.456, 7.506, 21.312], [9.011, 6.977, 14.584], [3.935, 3.587, 17.635], [6.89, 8.156, 15.486], [0.457, 8.942, 22.838], [7.456, 6.136, 22.778], [3.917, 9.972, 18.539], [2.206, 4.844, 22.41], [7.455, 2.258, 21.312], [7.438, 7.198, 19.196], [4.037, 4.851, 19.124], [0.457, 2.257, 21.311], [5.706, 3.378, 21.016], [3.947, 7.362, 19.278], [4.902, 5.219, 16.769], [0.424, 7.019, 19.124], [5.709, 0.852, 20.83], [9.207, 4.843, 22.411], [0.454, 0.883, 22.782], [5.678, 2.444, 17.258], [5.041, 3.056, 12.913], [8.735, 4.554, 15.929], [1.969, 3.957, 13.191], [1.802, 10.089, 16.392], [9.089, 6.018, 15.827], [2.961, 5.9, 14.352], [0.665, 5.958, 13.525], [8.375, 8.296, 15.312], [1.418, 0.07, 8.741], [6.04, 8.922, 16.49], [7.405, 2.594, 15.355], [3.876, 8.431, 18.035], [4.985, 6.812, 14.995], [9.362, 9.364, 16.07], [7.191, 4.915, 18.265], [9.109, 0.894, 14.348], [9.328, 0.375, 15.774]]}, "structure_after_r2SCAN": {"cell_angstrom": [10.5, 10.5, 28.0], "elements": "O Si O O O O O O O O O O O Si Si Si O O Si Si O O O O Si Si O Si Si O Si O Si O O O O Si O Si Si O O O Si O O O O O Si O O O O O O O Si O Si O Si O O Si Si Si Si O O O O Hf O O O Hf O O O Hf O O Hf O O Hf Hf O O Hf O O O O Hf O O O O Hf Hf O Hf O Hf Hf O Hf O O O Hf O O Hf O O Hf O O O Hf Hf O Hf O O O O Hf Hf O O Hf O O O O O Hf O O Be O Y O Be O O Be O Be O Be Y O O O Be", "tags": "10011000111011110011001000001110011011000111110101101001111000011100110012112122211122112221111112212122222121121222112122112111221221122111222111111111111111111", "positions_angstrom": [[8.742, 9.251, 12.627], [8.002, 7.991, 6.048], [7.133, 3.147, 7.418], [7.801, 6.686, 9.53], [2.51, 8.134, 9.389], [8.863, 3.274, 5.511], [6.727, 7.056, 5.661], [1.797, 2.548, 8.497], [9.772, 7.118, 11.722], [4.238, 3.997, 12.219], [5.577, 6.242, 12.802], [3.029, 1.208, 6.584], [0.626, 9.488, 11.67], [8.295, 0.243, 13.058], [10.482, 3.04, 11.179], [2.167, 7.054, 13.707], [7.755, 9.486, 5.386], [6.931, 1.698, 5.162], [4.864, 5.407, 11.641], [2.192, 9.55, 12.06], [6.109, 5.636, 7.794], [7.339, 0.576, 7.522], [1.133, 4.144, 11.066], [2.779, 5.827, 8.399], [5.842, 5.8, 6.207], [6.678, 1.872, 8.289], [9.803, 2.257, 7.966], [6.895, 0.259, 5.963], [2.796, 9.712, 9.187], [0.738, 3.407, 15.112], [9.821, 6.239, 13.048], [10.271, 7.116, 8.179], [10.006, 3.238, 6.648], [2.415, 10.347, 13.489], [8.371, 1.133, 11.74], [5.298, 10.439, 5.966], [5.909, 5.108, 10.409], [7.652, 2.497, 11.198], [10.113, 4.796, 7.094], [2.876, 5.554, 6.8], [8.895, 7.682, 8.837], [6.915, 2.06, 9.84], [8.928, 3.45, 10.858], [3.015, 10.167, 10.786], [9.735, 8.717, 11.453], [2.752, 2.118, 16.965], [8.03, 8.326, 7.632], [3.5, 6.056, 10.954], [1.516, 6.285, 6.214], [6.683, 2.972, 12.384], [2.721, 9.498, 14.876], [4.183, 9.732, 8.131], [4.709, 2.471, 14.257], [0.881, 2.665, 5.999], [4.234, 6.1, 6.076], [9.258, 8.842, 9.922], [2.723, 7.739, 17.285], [2.585, 8.01, 12.466], [3.446, 6.812, 9.511], [3.01, 3.944, 6.606], [10.464, 6.344, 6.755], [6.355, 4.455, 5.391], [4.367, 0.51, 7.169], [9.169, 4.802, 13.088], [0.234, 1.644, 10.363], [6.267, 6.211, 9.275], [2.219, 2.569, 6.918], [7.271, 3.165, 5.806], [0.609, 1.51, 8.827], [5.017, 7.28, 9.323], [9.401, 7.14, 5.749], [5.075, 1.674, 8.072], [6.827, 0.22, 13.694], [9.55, 10.075, 22.192], [0.694, 9.854, 18.393], [7.772, 10.08, 18.543], [6.05, 8.611, 20.799], [9.329, 5.98, 18.544], [2.55, 0.834, 20.612], [2.551, 3.36, 20.801], [7.8, 0.868, 22.568], [5.961, 6.236, 18.336], [7.938, 2.083, 18.874], [0.221, 2.622, 12.749], [7.799, 7.493, 21.089], [4.298, 6.119, 22.56], [6.144, 10.444, 16.498], [6.102, 1.4, 15.065], [2.55, 10.076, 22.194], [4.301, 8.927, 22.62], [9.548, 0.829, 20.609], [6.041, 0.684, 18.403], [5.55, 7.897, 17.133], [0.878, 1.922, 18.883], [1.616, 8.158, 14.828], [9.919, 6.862, 16.81], [8.054, 3.289, 17.148], [4.3, 0.869, 22.564], [2.55, 8.61, 20.802], [2.286, 4.613, 17.357], [6.051, 6.086, 20.607], [2.653, 6.174, 18.554], [4.3, 2.244, 21.093], [9.55, 3.354, 20.804], [6.05, 4.828, 22.189], [7.797, 3.679, 22.619], [4.298, 7.495, 21.091], [0.939, 3.124, 17.073], [7.799, 8.927, 22.616], [2.576, 0.653, 18.35], [4.273, 2.0, 18.959], [0.801, 3.676, 22.619], [9.946, 4.103, 18.036], [6.051, 10.078, 22.192], [9.552, 8.606, 20.801], [0.797, 6.117, 22.569], [9.459, 0.52, 18.574], [9.704, 1.555, 16.74], [9.553, 6.078, 20.608], [0.822, 8.444, 16.961], [2.544, 6.083, 20.61], [4.301, 3.678, 22.618], [4.171, 8.856, 14.878], [9.438, 3.189, 14.227], [0.8, 7.489, 21.094], [9.343, 7.032, 14.392], [4.26, 3.588, 17.411], [7.246, 8.17, 15.325], [0.801, 8.926, 22.62], [7.799, 6.12, 22.56], [4.239, 9.97, 18.35], [2.55, 4.827, 22.192], [7.799, 2.242, 21.094], [7.773, 7.203, 18.975], [4.372, 4.852, 18.899], [0.8, 2.241, 21.093], [6.05, 3.361, 20.798], [4.282, 7.361, 19.068], [5.265, 5.221, 16.561], [0.76, 7.017, 18.907], [6.053, 0.835, 20.612], [9.55, 4.826, 22.192], [0.798, 0.866, 22.564], [6.002, 2.432, 17.116], [5.258, 3.092, 12.939], [8.902, 4.626, 15.731], [2.106, 4.022, 12.968], [2.109, 10.126, 16.263], [9.344, 6.064, 15.624], [3.223, 5.99, 14.223], [0.945, 6.023, 13.319], [8.722, 8.344, 15.113], [1.428, 0.03, 8.66], [6.427, 8.917, 16.351], [7.681, 2.572, 15.224], [4.208, 8.434, 17.838], [5.267, 6.874, 14.82], [9.696, 9.398, 15.906], [7.509, 4.896, 18.147], [9.323, 0.896, 14.174], [9.641, 0.404, 15.583]]}, "run_times": ["melt and quench of 2 cells with the learned potential PET-MAD, 64 runs (161 atoms): 2,073 to 7,025 s each on 4 vCPUs (AMD EPYC, Intel Xeon).", "r²SCAN relaxation, 128 runs (161 atoms): 112 to 794 s each on 16 vCPUs (AMD EPYC, Intel Xeon).", "HSE06 single point, 4 runs (161 atoms): 350 to 705 s each on 16 vCPUs (AMD EPYC, Intel Xeon)."]}